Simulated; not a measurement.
{"formula": "KMnCl3·2H2O", "space_group": "P-1", "property": "electronic permittivity and Born charges", "method": {"name": "HSE06 perturbation theory, with the ions held, on the structure from r²SCAN+U (U = 1.7 eV on Mn), in its magnetic order", "program": "dft", "known_error": "In our tests of HSE06 on 15 magnetic insulators, beside four in which it gave no value or didn't finish, the electronic permittivity was typically 6% from the measured one, and no crystal's mean error was much over 10%, except in two compounds of Eu, whose values were 20 and 51% too high, but no tested crystal was molecular or hydrogen-bonded."}, "notes": ["The indices and the reflectance, at normal incidence, hold well below the gap and above the vibrations, and the polarisability is by Clausius and Mossotti's relation. A single permittivity is a mean over directions, and the single index and the reflectance follow from the mean electronic permittivity. The principal indices are listed lowest first, and the birefringence is their spread.", "Tensors have x along a and y in the plane of a and b, and a Born tensor is that of the atom at its site's listed position, with a row for each direction of the field. An element's sites are numbered in the structure's order.", "The structure's stability wasn't tested in HSE06.", "The remaining notes are on the crystal's structure and ground state.", "In our tests on five chlorides and bromides, the gap in r²SCAN with a U was up to 1.5 eV too narrow.", "r²SCAN+U can choose the wrong magnetic order, or give one to a crystal that really has none."], "caution": "The crystal's structure or ground state is in some doubt; see the notes after the results.", "values": {"electronic_permittivity": 2.53, "refractive_index": 1.59, "principal_refractive_indices": [1.548, 1.597, 1.629], "birefringence": 0.081, "reflectance_below_the_gap": 0.052, "electronic_polarisability_Å3_per_formula_unit": 14.2, "electronic_permittivity_tensor": [[2.58, -0.07, 0.08], [-0.07, 2.46, 0.05], [0.08, 0.05, 2.55]], "born_charges_e": [{"site": "K", "mean": 1.2, "tensor": [[1.19, 0.02, 0.03], [0.02, 1.21, -0.04], [-0.01, -0.02, 1.2]]}, {"site": "Mn", "mean": 2.25, "tensor": [[2.32, -0.03, 0.15], [-0.07, 2.19, 0.2], [0.14, 0.12, 2.23]]}, {"site": "O1", "mean": -1.16, "tensor": [[-1.33, 0, 0.12], [0, -1.05, 0.29], [0.04, 0.25, -1.11]]}, {"site": "O2", "mean": -1.17, "tensor": [[-1.23, -0.15, 0.02], [-0.1, -0.94, 0], [0.01, 0.05, -1.35]]}, {"site": "H1", "mean": 0.58, "tensor": [[1.1, -0.17, 0.01], [-0.17, 0.37, 0.01], [0.01, 0.01, 0.28]]}, {"site": "H2", "mean": 0.57, "tensor": [[0.3, -0.01, 0.04], [-0.03, 0.6, -0.34], [0.09, -0.29, 0.8]]}, {"site": "H3", "mean": 0.57, "tensor": [[1.0, -0.07, 0.08], [-0.06, 0.41, 0], [0.07, -0.02, 0.3]]}, {"site": "H4", "mean": 0.61, "tensor": [[0.29, 0.02, 0.04], [0.02, 0.37, 0.19], [0.1, 0.21, 1.18]]}, {"site": "Cl1", "mean": -1.15, "tensor": [[-1.43, 0.14, -0.27], [0.14, -0.92, 0.07], [-0.27, 0.07, -1.09]]}, {"site": "Cl2", "mean": -1.14, "tensor": [[-1.31, 0.16, -0.24], [0.16, -1.03, -0.19], [-0.23, -0.17, -1.08]]}, {"site": "Cl3", "mean": -1.16, "tensor": [[-0.91, 0.09, 0.02], [0.07, -1.22, -0.18], [0.05, -0.21, -1.37]]}]}, "structure": {"cell": {"a": 6.412, "b": 6.916, "c": 9.269, "alpha": 69.12, "beta": 88.93, "gamma": 67.57}, "sites": [["K", "2i", 0.0824, 0.1414, 0.1967], ["Mn", "2i", 0.3792, 0.4673, 0.3248], ["O", "2i", 0.267, 0.2149, 0.4808], ["O", "2i", 0.4691, 0.7384, 0.166], ["H", "2i", 0.1056, 0.2653, 0.4927], ["H", "2i", 0.3452, 0.0938, 0.5805], ["H", "2i", 0.3753, 0.2775, 0.8131], ["H", "2i", 0.4537, 0.7529, 0.0573], ["Cl", "2i", 0.0027, 0.3442, 0.8341], ["Cl", "2i", 0.243, 0.7037, 0.4978], ["Cl", "2i", 0.4404, 0.7993, 0.812]], "relaxed_in": "r²SCAN+U (U = 1.7 eV on Mn)", "starting_structure": "a measured one from the Crystallography Open Database"}, "ground_state": {"method": "r²SCAN+U", "program": "dft", "energy_above_hull_meV_per_atom": 0, "magnetic_order": "ferromagnetic", "kind_of_order_is_decided_in_this_method": false}, "notes_on_the_results": {"notes": ["The remaining notes are on the crystal's structure and ground state.", "The magnetic order is undecided, since the lowest states are too close to rank with confidence.", "The gap depends on the order: in r²SCAN+U and on the same k-points, another state, with opposed spins and no net moment, has a gap that is 0.22 eV wider."]}, "run_times": {"this_property": ["HSE06 single point (22 atoms, 12 k-points, spin-polarised): 25 s on 16 vCPUs (AMD EPYC).", "HSE06 DFPT permittivity and Born charges with their ground state (22 atoms, 12 k-points, further k-points of its own for the field's response, spin-polarised): 3.2 min on 32 vCPUs (AMD EPYC).", "Together these used 1.8 vCPU-hours."]}}